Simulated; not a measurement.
{"formula": "Fr2WF6", "space_group": "I4/mmm", "property": "relaxed structure and formation energy", "method": {"name": "r²SCAN+U (U = 3 eV on W)", "program": "dft", "known_error": "On oxides and halides with a U in our tests, it missed measured formation enthalpies by 0.03 eV per atom and volumes by 1% on average."}, "notes": ["A learned potential took the relaxation's first steps, and DFT finished it. No distortion of lower symmetry was looked for, except any that an order of spins or orbitals brings, so the crystal may be unstable against one.", "The values with spin–orbit coupling rest on a further run, with no atom moved and the spins started along c. All the others leave it out.", "The hull is built from a list of measured and predicted phases of these elements, in the same method. Most of those were relaxed by a learned potential and then loosely by DFT, which in a few left the potential's cell as it was.", "The energies of the metals with a U, and of O₂, F₂ and Cl₂, each have a shift that is fitted to measured formation enthalpies.", "In our tests on fluorides of Cr and Co, the method favoured the metal's higher valence by about 0.2 eV per metal atom, which bears on the energy above the hull.", "A label such as F1 counts that element's sites, in the structure's order.", "The formation energy is relative to bcc Fr (a calculated form, as the solid has never been made), W's fitted energy and F₂'s fitted energy.", "Nearly all the compounds of Fr from which the hull is built are copies of like elements' compounds, so a missing competing phase is likelier than usual.", "Francium has no stable isotope, so this crystal is radioactive.", "The formation energy isn't corrected for spin–orbit coupling.", "The gap in r²SCAN+U may be too narrow, but a U on Mo or W can also open a gap in a crystal that is really a metal.", "The magnetic orders were compared without spin–orbit coupling, which is strong on W, and can change which is lowest.", "r²SCAN+U can choose the wrong magnetic order, or give one to a crystal that really has none.", "With a U, an order of the d orbitals can distort a crystal far more than it really does."], "caution": "Some of these results are doubtful; see the notes after them.", "structure": {"cell": {"a": 6.45, "c": 9.752}, "sites": [["Fr", "4d", 0, 0.5, 0.25], ["W", "2a", 0, 0, 0], ["F", "4e", 0, 0, 0.2082], ["F", "8h", 0.2144, 0.2144, 0]], "relaxed_in": "r²SCAN+U (U = 3 eV on W)", "before_relaxation": {"source": "a guess, made by putting other elements into another crystal's structure, with its cell estimated from like compounds, by learned potentials and a fit to DFT's volumes", "space_group": "Fm-3m", "cell": {"a": 9.204}, "sites": [["Fr", "8c", 0.25, 0.25, 0.25], ["W", "4a", 0, 0, 0], ["F", "24e", 0.2174, 0, 0]]}}, "values": {"formation_energy_eV_per_atom": -2.936, "energy_above_hull_meV_per_atom": 0, "band_gap_eV": 2.35, "gap_is_direct": true, "least_direct_gap_eV": 2.35, "density_g_per_cm3": 6.09, "volume_Å3_per_atom": 22.54, "magnetic_order": "ferromagnetic", "kind_of_order_is_decided_in_this_method": false, "net_moment_μB_per_formula_unit": 2.0, "band_gap_with_spin_orbit_eV": 2.23, "dimensions_of_bonding": 3, "is_polar": false, "nearest_neighbours_Å": {"W–F": 1.96, "Fr–F": 3.25}, "neighbours": {"Fr": "12 F (4 at 3.25 and 8 at 3.35 Å) [distorted FrF₁₂ cuboctahedron]", "W": "6 F (4 at 1.96 and 2 at 2.03 Å) [WF₆ octahedron]", "F1": "1 W at 2.03 Å and 4 Fr at 3.25 Å", "F2": "1 W at 1.96 Å and 4 Fr at 3.35 Å"}, "lowest_mixture_of_other_formulas": [{"formula": "Fr2WF7", "space_group": "C2/c", "share_of_atoms": 0.635, "formation_energy_eV_per_atom": -2.968, "structure_is_by_analogy": true}, {"formula": "Fr3WF7", "space_group": "P2_1/c", "share_of_atoms": 0.349, "formation_energy_eV_per_atom": -2.916, "structure_is_by_analogy": true}, {"formula": "W", "share_of_atoms": 0.016}], "energy_above_that_mixture_meV_per_atom": -33}, "notes_on_the_results": {"notes": ["Another state ties with parallel spins, which are shown by convention.", "The lowest orders that were compared lie within 1 meV per magnetic atom of each other, so in this method the crystal would order only below about 10 K, if at all, unless other pairs of spins couple more strongly.", "The crystal's relaxation began in space group Fm-3m with 9 atoms in the primitive cell, and didn't keep that symmetry.", "Another structure of this formula, one built by analogy with a form of Cs₂CrF₆, in space group C2/m, is level with the crystal, and has nearly the same volume.", "The lowest calculated mixture of competing phases rests on the fitted energy of W, with which that metal's compounds are usually off by 0.1 eV for each of its atoms, and seldom by over 0.3. Alloys and other metal-rich compounds of W are left out in r²SCAN+U, and one of them might lower the mixture.", "The magnetic order is undecided, since the lowest states are too close to rank with confidence.", "Occupations of the d shells' natural orbitals, out of 1 for each spin, with U = 3 eV on W: W, majority 0.99 × 2, 0.29, 0.26, 0.20 and minority 0.26, 0.25, 0.17, 0.14 × 2.", "The electrons with a U may settle in several states, and this is the lowest that a search found in this cell. The orbitals with a U have less symmetry than the starting structure, and the atoms were free to follow.", "The band gap is direct, at the zone-boundary point k = (0, 0, 1). Both edges of the gap belong to the majority spin. The valence bands are as high at the zone-boundary point k = (0.5, 0.5, 0), to within 0.01 eV. Here k is in the reciprocal axes of the conventional cell."]}, "run_times": {"relaxation_and_ground_state": ["The learned potential PET-MAD, first guess at the structure, which DFT may not use (9 atoms): 12 s on 4 vCPUs (AMD EPYC).", "r²SCAN+U single point, 19 runs: from 12 s (9 atoms, 3×3×3 k-mesh, light settings) to 61 s (9 atoms, 4×4×4 k-mesh, spin-polarised) on 4 vCPUs (Intel Xeon), summing to 11 min.", "r²SCAN+U search for the lowest filling of the orbitals, 3 runs (9 atoms, 16 k-points, spin-polarised, light settings): 10 s to 2.0 min each on 4 vCPUs (Intel Xeon), summing to 3.5 min.", "r²SCAN+U relaxation, 3 runs (9 atoms, 4×4×4 k-mesh, spin-polarised): from 1.7 min (5 steps) to 19 min (25 steps) on 4 vCPUs (Intel Xeon), summing to 22 min.", "r²SCAN+U relaxation, 2 runs (spin-polarised, 2 steps): 43 s (9 atoms, 200 k-points) and 63 s (18 atoms, 100 k-points) on 16 vCPUs (Intel Xeon).", "r²SCAN+U single point with band energies, 2 runs (9 atoms, 200 k-points, spin-polarised): 26 s (bands at 40 k-points) and 30 s (bands at 107 k-points) on 16 vCPUs (Intel Xeon).", "r²SCAN+U single point with band energies (9 atoms, 3×3×3 k-mesh, bands at 15 k-points, spin-polarised): 36 s on 4 vCPUs (Intel Xeon).", "r²SCAN+U+SOC single point with band energies, 2 runs (9 atoms, 3×3×3 k-mesh): 20 s (bands at 15 k-points) and 1.7 min (with a search for the band edges over many further k-points) on 16 vCPUs.", "Together these used 3.8 vCPU-hours."]}}